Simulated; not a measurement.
{"formula": "Sr4V2O4(Se2O5)(SeO3)4", "space_group": "Fdd2", "property": "relaxed structure and ground state", "method": {"name": "LAK", "program": "VASP 6.6.1", "in_general": "The crystal is relaxed with density functional theory in VASP, a plane-wave PAW code, using LAK, a meta-GGA functional, with spin. DFT starts from a learned potential's guess (PET-MAD or PET-OMat) where that lies near the starting structure, and from the starting structure too where the guess goes far. A few collinear magnetic orders are tried wherever a moment survives, and the relaxation keeps the starting symmetry unless such an order lowers it. All this is at 0 K, for perfectly ordered crystals, without zero-point energy, spin–orbit coupling, a Hubbard U or long-range dispersion forces. VASP gives the energies, forces and stresses, and our own optimiser moves the atoms and the cell, with the stress corrected for the finite cutoff."}, "structure": {"cell": {"a": 12.231, "b": 25.414, "c": 12.911}, "sites": [["Sr", "16b", 0.1085, 0.2144, 0], ["Sr", "16b", 0.1207, 0.3779, 0.9769], ["V", "16b", 0.1074, 0.1297, 0.2551], ["Se", "16b", 0.0995, 0.0615, 0.9587], ["Se", "16b", 0.1089, 0.4501, 0.7231], ["Se", "16b", 0.1228, 0.0241, 0.5058], ["O", "8a", 0, 0, 0.4391], ["O", "16b", 0.0153, 0.4233, 0.5309], ["O", "16b", 0.0336, 0.4067, 0.7979], ["O", "16b", 0.0384, 0.2133, 0.5549], ["O", "16b", 0.0486, 0.052, 0.8369], ["O", "16b", 0.0582, 0.1645, 0.1597], ["O", "16b", 0.0686, 0.0509, 0.6136], ["O", "16b", 0.0706, 0.1542, 0.3983], ["O", "16b", 0.0769, 0.2174, 0.8014], ["O", "16b", 0.0804, 0.3274, 0.4594], ["O", "16b", 0.0866, 0.3704, 0.1893]], "relaxed_in": "LAK", "starting_structure": "a measured one from the Crystallography Open Database", "before_relaxation": {"space_group": "Fdd2", "cell": {"a": 12.158, "b": 25.161, "c": 12.859}, "sites": [["Sr", "16b", 0.1094, 0.2143, 0], ["Sr", "16b", 0.1212, 0.3794, 0.9769], ["V", "16b", 0.1055, 0.1305, 0.2555], ["Se", "16b", 0.098, 0.061, 0.9578], ["Se", "16b", 0.1099, 0.4502, 0.7235], ["Se", "16b", 0.1206, 0.0255, 0.5062], ["O", "8a", 0, 0, 0.4412], ["O", "16b", 0.0166, 0.4251, 0.53], ["O", "16b", 0.0352, 0.4066, 0.7971], ["O", "16b", 0.0388, 0.2139, 0.5562], ["O", "16b", 0.0476, 0.0522, 0.8357], ["O", "16b", 0.0553, 0.1654, 0.1604], ["O", "16b", 0.0653, 0.0527, 0.6126], ["O", "16b", 0.0691, 0.1548, 0.3994], ["O", "16b", 0.0763, 0.2198, 0.8026], ["O", "16b", 0.0809, 0.3288, 0.4579], ["O", "16b", 0.0894, 0.3703, 0.1901]]}}, "values": {"volume_Å3_per_atom": 15.2, "density_g_per_cm3": 4.18, "formation_energy_eV_per_atom": -1.96, "band_gap_eV": 3.02, "least_direct_gap_eV": 3.02, "magnetic_order": "none"}, "measured": ["Measured at an unlisted temperature: a = 12.158 Å, b = 25.161 Å and c = 12.859 Å (Yeon et al., Inorganic Chemistry, 2011; COD 4327890). The relaxed volume is 2.0% larger. In the measured cell, the relaxed fractional coordinates put every atom within 0.07 Å of its measured place."], "notes_on_the_results": {"notes": ["Relaxed Sr₄V₂O₄(Se₂O₅)(SeO₃)₄: space group Fdd2, 66 atoms in the primitive cell, 15.20 Å³ per atom, 4.18 g/cm³", "Neighbours: Sr1 has 9 O at 2.50 to 3.14 Å. Sr2 has 11 O (7 at 2.55 to 2.78 and 4 at 3.19 to 3.47 Å) [1 more O at 4.11 Å]. V has 5 O (2 at 1.63 to 1.64 and 3 at 1.94 to 2.03 Å, the nearest two 110° apart). Se1, Se2 and Se3 have 3 O at 1.67 to 1.84 Å [SeO₃ trigonal pyramid]. O1 has 2 Se at 1.84 Å (124° apart). O2 has 1 Se at 1.73 Å and 1 V at 1.94 Å (Se–O–V 133°). O3 and O8 have 1 Se at 1.73 to 1.74 Å, 1 V at 2.00 to 2.03 Å (Se–O–V 126 to 127°) and 1 Sr at 2.65 to 2.68 Å. O4 has 1 Se at 1.68 Å and 2 Sr at 2.67 and 3.19 Å. O5 and O11 have 1 Se at 1.71 Å and 3 Sr at 2.59 to 2.78 Å. O6 and O10 have 1 V at 1.63 to 1.64 Å and 1 Sr at 2.50 to 2.60 Å. O7 has 1 Se at 1.68 Å and 4 Sr (1 at 2.55 and 3 at 2.96 to 3.43 Å). O9 has 1 Se at 1.67 Å and 2 Sr at 2.55 and 2.59 Å. The shortest Sr–Se distance is 3.46 Å, Sr–V 3.89 Å and Sr–Sr 3.91 Å.", "DFT ends in this structure both from the starting structure and from a learned potential's guess.", "Formation energy: −1.960 eV per atom, from fcc Sr (space group Fm-3m), bcc V (space group Im-3m, antiferromagnetic in LAK, unlike the real metal), trigonal Se (space group P3_121) and O₂ molecules.", "Magnetism: no moments survive from a start with parallel spins.", "Band gap (LAK): 3.02 eV, direct, at Γ. The conduction bands are as low at the zone-boundary point k = (0.5, 0.5, 0.5), to within 0.01 eV. Here k is in the reciprocal axes of the conventional cell."]}, "run_times": {"this_calculation": ["The learned potential PET-OMat, first guess at the structure, which DFT may not use (66 atoms): 19 s on 4 vCPUs (AMD EPYC).", "VASP, LAK single point, 3 runs (66 atoms): from 19 min (9 k-points, spin-polarised, light settings) to 5.4 h (32 k-points) on 16 vCPUs (Intel Xeon), summing to 6.1 h.", "The learned potential PET-OMat, finite-difference Hessian to precondition DFT's relaxation, 2 runs (66 atoms): 38 to 40 s each on 4 vCPUs (AMD EPYC).", "VASP, LAK relaxation, 2 runs (66 atoms, 9 k-points): 63 min (7 steps) and 3.5 h (9 steps) on 16 vCPUs (Intel Xeon).", "VASP, LAK single point with band energies (66 atoms, 9 k-points, bands at 78 k-points): 2.7 h on 16 vCPUs (AMD EPYC).", "Together these used 213 vCPU-hours."]}}